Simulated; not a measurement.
{"formula": "CaGaO(BO3)", "space_group": "Ccc2", "property": "point defect", "of": {"defect": "F on O's site", "site": ["O", "8d", 0.1528, 0.3701, 0.7333]}, "method": {"name": "HSE06 supercell at one k-point, with the atoms held where r²SCAN left them after a search in PBEsol, and corrected for its size", "program": "VASP 6.6.1, with our DFT code for the band gap and the permittivities, and pydefect 0.10.1 for the correction"}, "notes": ["Only the nearest neighbours are listed, so longer bonds may be left out.", "The remaining notes are on the crystal's structure and ground state.", "The gap in r²SCAN is typically 20 to 30% too narrow, by our tests."], "caution": "Some of these results are doubtful; see the notes after them.", "values": {"host_band_gap_eV": 5.86, "stable_charges": null, "transition_levels": [{"charges": "+1/-1", "above_valence_band_eV": null, "below_conduction_band_eV": null}]}, "structure": {"cell": {"a": 8.302, "b": 15.485, "c": 5.846}, "sites": [["Ca", "8d", 0.1421, 0.0909, 0], ["Ga", "8d", 0.0178, 0.2941, 0.2731], ["B", "8d", 0.24, 0.3917, 0.5401], ["O", "8d", 0.0368, 0.2288, 0.0182], ["O", "8d", 0.129, 0.0569, 0.5735], ["O", "8d", 0.1528, 0.3701, 0.7333], ["O", "8d", 0.1971, 0.3641, 0.3229]], "relaxed_in": "r²SCAN", "starting_structure": "a measured one from the Crystallography Open Database"}, "ground_state": {"method": "r²SCAN", "program": "our DFT code", "energy_above_hull_meV_per_atom": 10, "magnetic_order": "none"}, "notes_on_the_results": {"notes": ["Charges from +1 to −1 were calculated, in a supercell of 84 atoms whose images lie 10.2 Å apart. There, at one mean-value k-point, away from Γ, VASP relaxed 13 defect structures with PBEsol, and then, with r²SCAN, the best at each charge that the defect held. A relaxation stops, often at its first step in the second functional, once it is predicted to gain under 4 meV more in the first or 8 meV in the second, and that gain is counted. One that runs out of steps may have up to 50 meV left. The size correction (after Kumagai and Oba) uses a static permittivity of 5.7 to 8.0 by axis. Of three sites it is on the one that is lowest at a charge of +1, by 0.04 and 0.65 eV in PBEsol. Its other charges were started only there, and on another site its levels may differ. Of the four sites that O has, only three were calculated.", "VASP then ran HSE06 on four of the defect's structures and on the perfect cell, with the atoms held. Those are the states that were stable in r²SCAN or might become so, and the hybrid hasn't tested any other charge. The valence-band top is the perfect cell's highest level, moved by r²SCAN's step from its k-point to the true top, and the gap of 5.9 eV is HSE06's by our DFT code.", "As the Fermi level rises through the gap, the defect's charge seems to go from +1 to −1. (+1/−1) isn't settled: at a charge of 0, the study in r²SCAN, with self-interaction taken out, traps its electron, and the hybrid binds it less than that study does, and by under 0.6 eV if at all, on a structure from that study. Whatever that state's energy, the charges +1 and −1 cross 4.70 eV above the valence-band top and 1.16 eV below the conduction-band bottom, so the donor level is at least that deep. The charge of −1 may not be stable at all, since the state at a charge of 0 may lie lower.", "Counting from the valence-band top, the study from r²SCAN's energies, in the same gap, has (+1/−1) at 4.52 eV.", "At a charge of +1, it has 1 B at 1.41 Å, where O had 1 B at 1.38 Å and 1 Ga at 1.86 Å (of which 1 Ga is now 2.71 Å away), and one Ga atom has moved 0.9 Å away from the defect's site. At a charge of −1, it has 1 Ca at 2.20 Å, 2 Ga at 2.21 to 2.33 Å and 3 O at 2.56 to 2.67 Å, where O had 1 B at 1.38 Å, 1 Ga at 1.86 Å and 1 Ca at 2.39 Å (of which 1 B is now 3.02 Å away), and lies 1.9 Å off the site.", "These further numbers aren't settled. A state at a charge of 0 isn't counted, since a carrier is bound less than in r²SCAN with its self-interaction taken out. If it is counted, then by HSE06's own states, at +1, 0 and −1, the metastable (+1/0) lies 0.58 eV below the conduction-band bottom.", "HSE06 often makes so wide a gap too narrow, by a few tenths of an eV or, in the widest, by over 2 eV, so levels may lie further from one edge or both than is given, and one just inside the true gap may be missed."], "on_the_method": {"known_error": "Twenty donors' levels were 0.13 eV from measured ones on average, but the eight deeper than 0.1 eV were 0.3 off and the worst 1.2."}}, "run_times": {"this_property": ["Our DFT code, r²SCAN single point (28 atoms, 24 k-points): 9 s on 4 vCPUs (Intel Xeon 6975P-C).", "Our DFT code, HSE06 single point with band energies (28 atoms, 24 k-points, bands at 1 k-point): 1.7 min on 16 vCPUs (AMD EPYC).", "Our DFT code, r²SCAN single point with band energies (28 atoms, 48 k-points, bands at 4 k-points): 30 s on 4 vCPUs (AMD EPYC).", "Our DFT code, r²SCAN DFPT Γ-point phonons, permittivity and Born charges with their ground state (28 atoms, 24 k-points, further k-points of its own for the field's response): 82 s on 16 vCPUs (AMD EPYC).", "pydefect, finite-size charge corrections, 18 runs: 2 to 5 s each on 4 vCPUs, summing to 49 s.", "Its runs, timed or not, include those on the perfect crystal, and the semilocal search for the defect's structures."]}}